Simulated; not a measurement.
{"formula": "SrAsS3", "space_group": "P2_1/c", "property": "band gap", "method": {"name": "HSE06, without phonons or spin–orbit coupling, but for the values that name the coupling", "program": "dft", "known_error": "In our tests on 150 semiconductors to which it gave 1 to 4 eV, HSE06 missed the measured gap by 0.3 eV on average, and was up to about 1 eV too narrow in ionic ones."}, "notes": ["HSE06's band edges were sought on its k-mesh, at points where the ground state's bands lie at or near their edges, and where its own levels pointed to a narrower gap. So a place that symmetry doesn't fix is usually taken from those bands, and is only rough.", "Coordinates of k are in the reciprocal axes of the conventional cell."], "structure": {"cell": {"a": 6.844, "b": 7.701, "c": 11.459, "beta": 124.43}, "sites": [["Sr", "4e", 0.2102, 0.1172, 0.2512], ["As", "4e", 0.1433, 0.613, 0.0718], ["S", "4e", 0.0883, 0.1897, 0.9371], ["S", "4e", 0.2886, 0.6976, 0.9565], ["S", "4e", 0.3896, 0.0047, 0.7731]], "relaxed_in": "r²SCAN+rVV10", "starting_structure": "a calculated one from the Open Quantum Materials Database"}, "values": {"band_gap_eV": 3.19, "gap_type": "indirect", "valence_top_at": "near k = (0.42, 0, −0.38)", "conduction_bottom_at": "zone-boundary point k = (0.5, 0, 0)", "least_direct_gap_eV": 3.34, "least_direct_gap_at": "Γ", "band_gap_with_spin_orbit_eV": 3.19}, "ground_state": {"method": "r²SCAN+rVV10", "program": "dft", "energy_above_hull_meV_per_atom": 0, "band_gap_eV": 2.49, "magnetic_order": "none"}, "notes_on_the_results": {"notes": ["Spin–orbit coupling doesn't change the gap in r²SCAN on this structure, and so is taken not to change HSE06's."]}, "run_times": {"this_property": ["HSE06 single point with band energies (20 atoms, 24 k-points, bands at 6 k-points): 32 s on 32 vCPUs (AMD EPYC).", "r²SCAN single point (20 atoms, 24 k-points): 19 s on 4 vCPUs (AMD EPYC).", "r²SCAN single point (20 atoms, 80 k-points): 11 s on 16 vCPUs (AMD EPYC).", "r²SCAN single point with band energies, 3 runs (20 atoms, 24 k-points): from 9 s (bands at 20 k-points) to 19 s (bands at 71 k-points) on 16 vCPUs (AMD EPYC), summing to 39 s.", "r²SCAN+SOC single point with band energies (20 atoms, 24 k-points, with a search for the band edges over many further k-points): 24 s on 16 vCPUs (AMD EPYC).", "Together these used 38 vCPU-minutes.", "Of these, the runs added for a study of the band edges with spin–orbit coupling (methods run: r²SCAN, r²SCAN+SOC) used 21 vCPU-minutes.", "A calculation may also rest on runs that weren't added for it."]}}